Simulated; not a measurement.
{"formula": "Ca2AgIn", "space_group": "P4/mmm", "property": "electric field gradients and quadrupole couplings", "method": {"name": "r²SCAN", "program": "dft", "known_error": "In our tests on 74 crystals, 83 quadrupole couplings of various elements lay typically 10% from the measured ones, and within 25% four times in five, though small ones can be far off."}, "notes": ["The gradients are for atoms at rest. Vzz is the tensor's principal value of largest size. A coupling is the size of eQVzz/h, for the isotope's tabulated quadrupole moment Q (Stone, IAEA, INDC(NDS)-0833, 2021).", "Spin–orbit coupling is left out, which can move the gradients at and beside In. In our tests it moved some heavy elements' by next to nothing, and Bi's in Bi₂Se₃ by over half."], "caution": "Some of these results are doubtful; see the notes after them.", "values": {"sites": {"Ca": {"Vzz_1e21_V_per_m2": -0.62, "asymmetry": 0.97, "isotope": "43Ca", "quadrupole_coupling_size_MHz": 0.614, "highest_NQR_line_MHz": 0.118}, "Ag": {"Vzz_1e21_V_per_m2": 2.36, "asymmetry": 0.0}, "In": {"Vzz_1e21_V_per_m2": 4.78, "asymmetry": 0.0, "Vzz_axis": "along c", "isotope": "115In", "quadrupole_coupling_size_MHz": 89.2, "highest_NQR_line_MHz": 14.9}}}, "structure": {"cell": {"a": 5.377, "c": 3.702}, "sites": [["Ca", "2e", 0, 0.5, 0.5], ["Ag", "1a", 0, 0, 0], ["In", "1c", 0.5, 0.5, 0]], "relaxed_in": "r²SCAN", "starting_structure": "a calculated one from the Alexandria database"}, "ground_state": {"method": "r²SCAN", "program": "dft", "energy_above_hull_meV_per_atom": 33, "magnetic_order": "none"}, "notes_on_the_results": {"notes": ["By Löwdin's projections, In's p orbital along the axis of Vzz holds 0.75 electrons, and the two across it 0.97 each on average. These counts move charge from anions to cations, so they compare only between sites with like neighbours, and to about 0.03 electron. In our tests such counts followed large changes of a gradient, but not always those of about 10%.", "At Ca and Ag, a coarser mesh of k-points may change the gradient by up to a quarter, or by 0.04 × 10²¹ V/m² where it is small.", "Where the asymmetry is near 1, Vzz's sign and axis say little.", "The remaining notes are on the crystal's structure and ground state.", "The crystal's relaxation began in space group Pmm2 with 4 atoms in the primitive cell, and ended within 0.03 Å of the higher symmetry of space group P4/mmm.", "Another structure of this formula, one from Alexandria in space group P2/m, lies 12 meV per atom below the crystal."]}, "run_times": {"this_property": ["r²SCAN single point with electric field gradients, 2 runs (4 atoms): 19 s (3,630 k-points) and 75 s (9,240 k-points) on 16 vCPUs (Intel Xeon).", "r²SCAN single point (4 atoms, 1,944 k-points): 42 s on 4 vCPUs (Intel Xeon).", "Together these used 28 vCPU-minutes."]}}